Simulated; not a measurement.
{"formula": "NH4Zn(HPO4)(H2PO4)", "space_group": "P2_1/c", "property": "electric field gradients and quadrupole couplings", "method": {"name": "r²SCAN+rVV10", "program": "dft", "known_error": "In our tests on 74 crystals, 83 quadrupole couplings of various elements lay typically 10% from the measured ones, and within 25% four times in five, though small ones can be far off."}, "notes": ["The gradients are for atoms at rest. Vzz is the tensor's principal value of largest size. A coupling is the size of eQVzz/h, for the isotope's tabulated quadrupole moment Q (Stone, IAEA, INDC(NDS)-0833, 2021). A site's number counts its element's sites in the structure's order.", "Our tests had no ²H, and no ¹⁴N in a molecule. Where water or a CH₃, NH₃ or NH₄ group turns, a measured coupling is an average, and can be far smaller.", "The remaining notes are on the crystal's structure and ground state.", "The gap in r²SCAN+rVV10 is typically 20 to 30% too narrow, by our tests."], "caution": "Some of these results are doubtful; see the notes after them.", "structure": {"cell": {"a": 7.528, "b": 13.106, "c": 8.737, "beta": 121.97}, "sites": [["N", "4e", 0.1763, 0.2482, 0.0472], ["H", "4e", -0.0083, 0.1243, 0.2153], ["H", "4e", 0.0665, 0.1967, 0.9589], ["H", "4e", 0.1048, 0.1909, 0.5667], ["H", "4e", 0.2672, 0.2265, 0.4996], ["H", "4e", 0.2525, 0.5986, 0.6882], ["H", "4e", 0.2727, 0.2146, 0.1701], ["H", "4e", 0.4319, 0.6631, 0.042], ["Zn", "4e", 0.3571, 0.5019, 0.2424], ["P", "4e", 0.1077, 0.5344, 0.8334], ["P", "4e", 0.3924, 0.6704, 0.505], ["O", "4e", 0.0972, 0.0637, 0.684], ["O", "4e", 0.1246, 0.0816, 0.3095], ["O", "4e", 0.1133, 0.5943, 0.6811], ["O", "4e", 0.1621, 0.6951, 0.3931], ["O", "4e", 0.301, 0.563, 0.0157], ["O", "4e", 0.4484, 0.6126, 0.6806], ["O", "4e", 0.4816, 0.612, 0.4096], ["O", "4e", 0.5208, 0.7256, 0.0674]], "relaxed_in": "r²SCAN+rVV10", "starting_structure": "a measured one from the Crystallography Open Database"}, "values": {"sites": {"N": {"Vzz_1e21_V_per_m2": -0.33, "asymmetry": 0.25, "Vzz_axis": "at 55° to the line to its nearest atom, an H", "isotope": "14N", "quadrupole_coupling_size_MHz": 0.162, "highest_NQR_line_MHz": 0.131}, "H1": {"Vzz_1e21_V_per_m2": 1.42, "asymmetry": 0.19, "isotope": "2H", "quadrupole_coupling_size_MHz": 0.098, "highest_NQR_line_MHz": 0.078}, "H2": {"Vzz_1e21_V_per_m2": 2.81, "asymmetry": 0.01, "isotope": "2H", "quadrupole_coupling_size_MHz": 0.194, "highest_NQR_line_MHz": 0.146}, "H3": {"Vzz_1e21_V_per_m2": 3.0, "asymmetry": 0.01, "isotope": "2H", "quadrupole_coupling_size_MHz": 0.207, "highest_NQR_line_MHz": 0.156}, "H4": {"Vzz_1e21_V_per_m2": 2.97, "asymmetry": 0.02, "isotope": "2H", "quadrupole_coupling_size_MHz": 0.205, "highest_NQR_line_MHz": 0.155}, "H5": {"Vzz_1e21_V_per_m2": 2.22, "asymmetry": 0.16, "isotope": "2H", "quadrupole_coupling_size_MHz": 0.154, "highest_NQR_line_MHz": 0.121}, "H6": {"Vzz_1e21_V_per_m2": 3.07, "asymmetry": 0.01, "isotope": "2H", "quadrupole_coupling_size_MHz": 0.212, "highest_NQR_line_MHz": 0.159}, "H7": {"Vzz_1e21_V_per_m2": 2.59, "asymmetry": 0.11, "isotope": "2H", "quadrupole_coupling_size_MHz": 0.179, "highest_NQR_line_MHz": 0.139}, "Zn": {"Vzz_1e21_V_per_m2": 3.34, "asymmetry": 0.57, "isotope": "67Zn", "quadrupole_coupling_size_MHz": 9.86, "highest_NQR_line_MHz": 2.8}, "P1": {"Vzz_1e21_V_per_m2": -1.77, "asymmetry": 0.98}, "P2": {"Vzz_1e21_V_per_m2": 2.87, "asymmetry": 0.9}, "O1": {"Vzz_1e21_V_per_m2": 9.62, "asymmetry": 0.38, "isotope": "17O", "quadrupole_coupling_size_MHz": 5.96, "highest_NQR_line_MHz": 1.74}, "O2": {"Vzz_1e21_V_per_m2": 10.8, "asymmetry": 0.59, "isotope": "17O", "quadrupole_coupling_size_MHz": 6.66, "highest_NQR_line_MHz": 1.89}, "O3": {"Vzz_1e21_V_per_m2": 11.2, "asymmetry": 0.85, "isotope": "17O", "quadrupole_coupling_size_MHz": 6.95, "highest_NQR_line_MHz": 1.89}, "O4": {"Vzz_1e21_V_per_m2": 8.39, "asymmetry": 0.44, "isotope": "17O", "quadrupole_coupling_size_MHz": 5.2, "highest_NQR_line_MHz": 1.5}, "O5": {"Vzz_1e21_V_per_m2": 8.81, "asymmetry": 0.67, "isotope": "17O", "quadrupole_coupling_size_MHz": 5.45, "highest_NQR_line_MHz": 1.52}, "O6": {"Vzz_1e21_V_per_m2": 8.68, "asymmetry": 0.56, "isotope": "17O", "quadrupole_coupling_size_MHz": 5.38, "highest_NQR_line_MHz": 1.53}, "O7": {"Vzz_1e21_V_per_m2": 9.15, "asymmetry": 0.51, "isotope": "17O", "quadrupole_coupling_size_MHz": 5.66, "highest_NQR_line_MHz": 1.62}, "O8": {"Vzz_1e21_V_per_m2": 11.3, "asymmetry": 0.81, "isotope": "17O", "quadrupole_coupling_size_MHz": 6.99, "highest_NQR_line_MHz": 1.91}}}, "ground_state": {"method": "r²SCAN+rVV10", "program": "dft", "energy_above_hull_meV_per_atom": 3, "magnetic_order": "none"}, "notes_on_the_results": {"notes": ["By Löwdin's projections, N's p orbital along the axis of Vzz holds 1.42 electrons, and the two across it 1.40 each on average. These counts move charge from anions to cations, so they compare only between sites with like neighbours, and to about 0.03 electron. In our tests an imbalance of under 0.2 electron followed the gradient poorly.", "Where the asymmetry is near 1, Vzz's sign and axis say little.", "The remaining notes are on the crystal's structure and ground state.", "Its volume ends 7% smaller and its cell's c ends 6% shorter than in the measured structure from which it began. The calculation leaves out thermal and zero-point expansion."]}, "run_times": {"this_property": ["r²SCAN+rVV10 single point with electric field gradients (76 atoms, 60 k-points): 40 s on 16 vCPUs (AMD EPYC).", "r²SCAN+rVV10 single point (76 atoms, 60 k-points): 54 s on 16 vCPUs (AMD EPYC).", "Together these used 25 vCPU-minutes."]}}